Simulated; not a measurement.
{"formula": "Er2OS2", "space_group": "P2_1/c", "property": "band gap under pressure", "method": {"name": "r²SCAN, from cells of slightly less and more volume with the shape and atoms relaxed, at 0 K", "program": "our DFT code", "known_error": "In our tests of r²SCAN on nine mostly stiff crystals without moments, the gap's dE/d ln V was on average 1.0 eV from the measured one and its dE/dP 7 meV per GPa, though a soft crystal's error per GPa can be many times that; none of those tests used our PAW files with 4f in the core."}, "notes": ["With 4f held in the core, the band edges are those of the other electrons, and the real crystal may have a 4f level between them.", "The remaining notes are on the crystal's structure and ground state.", "Er is calculated as trivalent, with its 4f electrons held in the core, so their moment and levels are left out. Its PAW file is pslibrary's, regenerated with an added f projector that was set by agreement with VASP.", "The gap in r²SCAN is usually too narrow, but the 4f levels that are left out, above all Pr's and Tb's, can really lie inside a wide gap, and make the real one narrower still."], "structure": {"cell": {"a": 8.181, "b": 6.801, "c": 6.789, "beta": 99.55}, "sites": [["Er", "4e", 0.0753, 0.1453, 0.3236], ["Er", "4e", 0.3608, 0.5534, 0.2501], ["O", "4e", 0.1164, 0.087, 0.6499], ["S", "4e", 0.1809, 0.6321, 0.5786], ["S", "4e", 0.4242, 0.2227, 0.4694]], "relaxed_in": "r²SCAN", "starting_structure": "a calculated one from the Materials Project"}, "values": {"gap_slope_with_pressure_meV_per_GPa": -17.5, "gap_slope_with_log_volume_eV": 1.77, "least_direct_gap_slope_with_log_volume_eV": 2.29, "hydrostatic_bulk_modulus_GPa": 101}, "ground_state": {"method": "r²SCAN", "program": "our DFT code", "energy_above_hull_meV_per_atom": 16, "band_gap_eV": 3.03, "magnetic_order_without_4f_moments": "none"}, "notes_on_the_results": {"notes": ["With 2% less and more volume (steps of 0.02 in ln V), and the shape and atoms relaxed, the pressure changes by +2.12 and −1.94 GPa, which is a bulk modulus of 101 GPa. Each 1% of volume changes a by 0.41%, b by 0.23% and c by 0.33%, and the angles too.", "The r²SCAN gap changes by −37 meV when squeezed and by +34 meV when stretched, so dE/d ln V is 1.77 eV and dE/dP is −17.5 meV per GPa.", "The least direct gap changes by −49 meV when squeezed and by +42 meV when stretched, so its dE/d ln V is 2.29 eV and its dE/dP is −22.5 meV per GPa."]}, "run_times": {"this_property": ["Our DFT code, r²SCAN relaxation in a fixed cell, 7 runs (20 atoms, 120 k-points): from 21 s (3 steps) to 51 s (4 steps) on 16 vCPUs, summing to 3.9 min.", "Our DFT code, r²SCAN single point with band energies, 3 runs (20 atoms, 30 k-points, bands at 58 k-points): 10 to 13 s each on 16 vCPUs (AMD EPYC), summing to 35 s.", "Together these used 72 vCPU-minutes."]}}